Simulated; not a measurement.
{"subject": "Diffusion of Cl along the Σ5 (310)[001] symmetric tilt boundary of Au (fcc)", "series": ["Solutes and the host's own atoms diffusing along the Σ5 (310)[001] symmetric tilt boundary of Au (fcc), in which the moving element changes", "Diffusion of Cl along grain boundaries of Au (fcc), in which the boundary changes", "Diffusion of Cl along the Σ5 (310)[001] symmetric tilt boundary of metals, in which the host changes"], "method": "Plane-wave PAW r²SCAN, at a cutoff of 420 eV, with no spin–orbit coupling, zero-point energy, tunnelling or entropy. The periodic cell has 74 sites and one defect, 7.7 Å from its images. Its size is fixed, as are the atoms at its second boundary, 12.4 Å away. The perfect crystal's cell has 108 sites, and meshes that are about as dense. A learned potential proposed the defect's forms and the hops between them, some of several atoms at once, within about 4.5 Å of the boundary. An optimiser of ours then relaxed on r²SCAN's forces the forms that might be lowest, and the forms and saddles of the lowest routes, aiming at 0.03 eV/Å, on 6 k-points and with a Gaussian smearing of 0.25 eV. Those runs had no spin. It passed by those of the host's hops that the potential, corrected by the case's DFT results, put about 0.3 eV or more under their route's top. For some lesser hop it found only a path that stays under the route's top, and no saddle. Hops in which atoms pass from site to site in a ring round the cell were left out. Each relaxed hop was traced from end to end, in steps that move no atom by more than about 1 Å, so a short one may have no points but its ends and its top. No frequencies were calculated. Each energy is a single point on 43 k-points, with a search for lower electronic states, extrapolated from a smearing of 0.15 eV. There the program solves a few k-points and interpolates to the rest, and the search's trials take a coarser mesh. The other methods are such single points on r²SCAN's deciding structures, on 43 k-points, scaled to their own volume of Au: PBEsol (390 eV, lengths × 0.9893) and RPBE (390 eV, lengths × 1.0183). Lengths, charges and moments are r²SCAN's. A route is a chain of hops that carries Cl on without end, at least partly along the named direction, and its migration barrier is its highest point over that defect's lowest form. A guest and its vacancy or extra atom travel together, within about half the cell's width, so routes on which they part are left out. Each activation energy counts from the lowest state in its own cell, so where the boundary binds the mover it can have a higher one than the crystal and still carry more. An activation energy adds the cost of forming that defect from the lowest state of Cl in the same cell, with the host's atoms taken from or given to the perfect crystal.", "known_errors": "In random cases without a gap, a second search, twice as hard and on another potential, changed the easiest direction's value by 0.03 eV on average (2% of the mean value), and by over 0.1 eV in 4 of 32, and the other direction's by 0.02 eV on average (1% of the mean value), and by over 0.1 eV in 3 of 32. In tests, mostly of metals' grain boundaries, a new search in a cell of about twice the area changed the easiest direction's value by 0.15 eV on average (8% of the mean value), and by over 0.1 eV in 7 of 12, and the other direction's by 0.13 eV on average (6% of the mean value), and by over 0.1 eV in 3 of 11. One ordered boundary or interface at 0 K isn't a real one, which is more disordered and has many routes.", "lab_check": "This sort missed its lab check, of activation energies in metals. Differences between guests in one metal were off by 0.41 eV, or 148% of their measured size. Differences between metals' self-diffusion were off by 0.50 eV, or 54% of their measured size. Most guests' measurements are of the triple product, which includes segregation, and were compared with the route's top over the guest in the perfect crystal. The median of three of our higher-energy boundaries stood for a polycrystal. Each was taken in its easiest direction, though a real polycrystal needs the harder ones too.", "clean_boundary": {"method": "r²SCAN", "crystal": "fcc", "sigma": 5, "disorientation_deg": 36.87, "energy_J_m2": 0.393, "excess_volume_A": 0.33, "work_of_separation_J_m2": 1.78, "roomiest_hole_radius_A": 2.22, "roomiest_hole_radius_in_the_bulk_A": 2.06, "repeat_in_coincidence_cells": 2, "found_by": "A search of 6,749 trials on interatomic potentials, ranked by the learned PET-MAD, varied the grains' slide, the boundary's number of atoms and its repeat, at the crystal's composition. r²SCAN relaxed the lowest candidates, and this is the lowest of those that ended soundly, or the simplest that ties with it. Another form lies within 3% of its energy."}, "doubts": ["Some of these results are doubtful; see the notes after them."], "in_the_perfect_crystal": [{"defect": "Cl on a site", "searched": {"PET-MAD": {"starts": 5, "forms": 1}, "r²SCAN": {"forms": 1}}, "forms": [{"form": "A", "Cl": {"neighbours_A": {"Au": [2.97, 2.97, 2.97, 2.97, 2.97, 2.97, 2.97, 2.97, 2.97, 2.97, 2.98, 2.98]}, "next_atom_beyond_those_A": 4.09, "Voronoi_volume_A3": 18.6, "from_the_nearest_Au_site_A": 0.0, "Bader_charge_e": -0.44}, "over_the_lowest_form_eV": {"r²SCAN": 0.0}}], "lowest_form_over_the_lowest_state_of_Cl_here_eV": {"r²SCAN": 0.19, "PBEsol": 0.0, "RPBE": 0.27}}, {"defect": "Cl in place of Au, with one Au vacancy", "searched": {"PET-MAD": {"starts": 20, "forms": 5, "paths": 8}, "r²SCAN": {"forms": 2, "paths": 1}}, "forms": [{"form": "A", "Cl": {"neighbours_A": {"Au": [2.66, 2.67, 2.67, 2.67]}, "next_atom_beyond_those_A": 3.27, "Voronoi_volume_A3": 22.4, "from_the_nearest_Au_site_A": 1.44, "Bader_charge_e": -0.44}, "emptiest_Au_site_before_it_was_emptied": {"neighbours_A": {"Au": [2.92, 2.92, 2.92, 2.92, 2.92, 2.92, 2.92, 2.92, 2.92, 2.92, 2.92, 2.92]}, "next_atom_beyond_those_A": 4.12, "Voronoi_volume_A3": 17.5}, "nearest_atom_to_that_site_now_A": 1.47, "Cl_to_that_A": 1.47, "over_the_lowest_form_eV": {"r²SCAN": 0.0}}, {"form": "B", "Cl": {"neighbours_A": {"Au": [2.95, 2.96, 2.96, 2.96, 2.97, 2.97, 2.97, 2.98, 2.99, 2.99, 3.0, 3.01]}, "next_atom_beyond_those_A": 4.07, "Voronoi_volume_A3": 18.7, "from_the_nearest_Au_site_A": 0.02, "Bader_charge_e": -0.44}, "emptiest_Au_site_before_it_was_emptied": {"neighbours_A": {"Au": [2.92, 2.92, 2.92, 2.92, 2.92, 2.92, 2.92, 2.92, 2.92, 2.92, 2.92, 2.92]}, "next_atom_beyond_those_A": 4.12, "Voronoi_volume_A3": 17.5}, "nearest_atom_to_that_site_now_A": 2.79, "Cl_to_that_A": 5.03, "over_the_lowest_form_eV": {"r²SCAN": 0.6}}], "lowest_form_over_the_lowest_state_of_Cl_here_eV": {"r²SCAN": 0.0, "PBEsol": 0.0, "RPBE": 0.0}, "main_hops": [{"hop": 1, "between_forms": ["A", "B"], "atoms_that_move_A": [["Au", 2.72], ["Cl", 1.45]], "Cl_at_the_top": {"neighbours_A": {"Au": [2.66, 2.68, 2.85, 2.97, 3.01, 3.05, 3.07, 3.16, 3.17, 3.32]}, "next_atom_beyond_those_A": 3.37, "Voronoi_volume_A3": 19.7, "Bader_charge_e": -0.44}, "top_over_its_two_ends_eV": {"r²SCAN": [0.74, 0.14]}, "top_over_the_lowest_form_eV": {"r²SCAN": 0.74}}], "lowest_route_in_any_direction": {"hops_in_a_repeat": 4, "repeat_A": 2.91, "highest_hop": 1, "migration_barrier_eV": {"r²SCAN": 0.74, "PBEsol": 0.88, "RPBE": 0.68}}}, {"defect": "Cl as an interstitial, or on a site beside an interstitial Au atom", "not_calculated": "The learned potential put this defect's forms, and any routes that it found, over 1 eV above another's."}], "at_the_boundary": [{"defect": "Cl on a site", "searched": {"PET-MAD": {"starts": 42, "forms": 26}, "r²SCAN": {"forms": 5}}, "forms": [{"form": "A", "Cl": {"height_A": 1.34, "neighbours_A": {"Au": [2.83, 2.91, 2.94, 2.96, 3.05, 3.08, 3.12, 3.36, 3.39, 3.43, 3.5, 3.57]}, "next_atom_beyond_those_A": 3.65, "Voronoi_volume_A3": 22.2, "from_the_nearest_Au_site_A": 0.73, "Bader_charge_e": -0.46}, "host_atoms_well_off_their_sites": 2, "over_the_lowest_form_eV": {"r²SCAN": 0.0}}, {"form": "B", "Cl": {"height_A": 0.38, "neighbours_A": {"Au": [2.63, 2.63, 2.73, 2.73]}, "next_atom_beyond_those_A": 3.07, "Voronoi_volume_A3": 21.2, "from_the_nearest_Au_site_A": 1.15, "Bader_charge_e": -0.42}, "host_atoms_well_off_their_sites": 1, "over_the_lowest_form_eV": {"r²SCAN": 0.09}}]}, {"defect": "Cl in place of Au, with one Au vacancy", "searched": {"PET-MAD": {"starts": 292, "forms": 266, "paths": 1098}, "r²SCAN": {"forms": 59, "paths": 40, "further_tops_looked_at": 38}}, "forms": [{"form": "A", "Cl": {"height_A": 0.65, "neighbours_A": {"Au": [2.82, 2.86, 2.94, 2.95, 3.18, 3.32, 3.48, 3.48, 3.55, 3.55]}, "next_atom_beyond_those_A": 3.56, "Voronoi_volume_A3": 23.8, "from_the_nearest_Au_site_A": 1.31, "Bader_charge_e": -0.46}, "emptiest_Au_site_before_it_was_emptied": {"height_A": 0.21, "neighbours_A": {"Au": [2.73, 2.76, 2.78, 2.79, 2.81, 2.82, 2.82, 2.82, 3.09, 3.1]}, "next_atom_beyond_those_A": 3.82, "Voronoi_volume_A3": 17.9}, "nearest_atom_to_that_site_now_A": 1.44, "Cl_to_that_A": 1.44, "over_the_lowest_form_eV": {"r²SCAN": 0.0}}, {"form": "B", "Cl": {"height_A": 1.87, "neighbours_A": {"Au": [2.8, 2.84, 2.98, 2.98, 3.16, 3.32, 3.46, 3.49]}, "next_atom_beyond_those_A": 3.53, "Voronoi_volume_A3": 23.7, "from_the_nearest_Au_site_A": 0.85, "Bader_charge_e": -0.46}, "emptiest_Au_site_before_it_was_emptied": {"height_A": 1.32, "neighbours_A": {"Au": [2.73, 2.82, 2.83, 2.83, 2.89, 2.9, 2.91, 2.91, 2.96, 2.96]}, "next_atom_beyond_those_A": 3.85, "Voronoi_volume_A3": 18.7}, "nearest_atom_to_that_site_now_A": 1.58, "Cl_to_that_A": 4.48, "host_atoms_well_off_their_sites": 1, "over_the_lowest_form_eV": {"r²SCAN": 0.01}}, {"form": "C", "Cl": {"height_A": 1.39, "neighbours_A": {"Au": [2.82, 2.84, 2.95, 2.96, 3.17, 3.32, 3.46, 3.47]}, "next_atom_beyond_those_A": 3.54, "Voronoi_volume_A3": 23.7, "from_the_nearest_Au_site_A": 1.14, "Bader_charge_e": -0.46}, "emptiest_Au_site_before_it_was_emptied": {"height_A": 0.74, "neighbours_A": {"Au": [2.73, 2.79, 2.79, 2.8, 2.81, 2.86, 2.86, 2.87, 3.02, 3.25]}, "next_atom_beyond_those_A": 3.45, "Voronoi_volume_A3": 18.1}, "nearest_atom_to_that_site_now_A": 1.7, "Cl_to_that_A": 1.7, "host_atoms_well_off_their_sites": 3, "over_the_lowest_form_eV": {"r²SCAN": 0.02}}, {"form": "D", "Cl": {"height_A": 1.01, "neighbours_A": {"Au": [2.54, 2.89, 2.95, 3.11, 3.23, 3.29, 3.36]}, "next_atom_beyond_those_A": 3.54, "Voronoi_volume_A3": 24.8, "from_the_nearest_Au_site_A": 1.41, "Bader_charge_e": -0.45}, "emptiest_Au_site_before_it_was_emptied": {"height_A": 0.75, "neighbours_A": {"Au": [2.73, 2.78, 2.79, 2.8, 2.8, 2.86, 2.87, 2.87, 3.02, 3.23, 3.44]}, "next_atom_beyond_those_A": 3.78, "Voronoi_volume_A3": 18.1}, "nearest_atom_to_that_site_now_A": 1.52, "Cl_to_that_A": 1.52, "over_the_lowest_form_eV": {"r²SCAN": 0.13}}, {"form": "E", "Cl": {"height_A": 0.65, "neighbours_A": {"Au": [2.7, 2.74, 2.89, 2.91]}, "next_atom_beyond_those_A": 3.29, "Voronoi_volume_A3": 24.7, "from_the_nearest_Au_site_A": 1.33, "Bader_charge_e": -0.47}, "emptiest_Au_site_before_it_was_emptied": {"height_A": 0.66, "neighbours_A": {"Au": [2.8, 2.8, 2.83, 2.83, 2.84, 2.85, 2.85, 3.0, 3.1, 3.11, 3.23]}, "next_atom_beyond_those_A": 3.78, "Voronoi_volume_A3": 18.3}, "nearest_atom_to_that_site_now_A": 1.87, "Cl_to_that_A": 1.87, "host_atoms_well_off_their_sites": 2, "over_the_lowest_form_eV": {"r²SCAN": 0.31}}, {"form": "F", "Cl": {"height_A": 1.49, "neighbours_A": {"Au": [2.65, 2.74, 2.76, 3.02, 3.22, 3.25, 3.28, 3.35]}, "next_atom_beyond_those_A": 3.45, "Voronoi_volume_A3": 23.4, "from_the_nearest_Au_site_A": 1.41, "Bader_charge_e": -0.45}, "emptiest_Au_site_before_it_was_emptied": {"height_A": 1.44, "neighbours_A": {"Au": [2.76, 2.82, 2.84, 2.84, 2.84, 2.84, 2.86, 2.86, 2.95, 2.96]}, "next_atom_beyond_those_A": 3.44, "Voronoi_volume_A3": 17.5}, "nearest_atom_to_that_site_now_A": 1.45, "Cl_to_that_A": 1.45, "over_the_lowest_form_eV": {"r²SCAN": 0.46}}, {"form": "G", "Cl": {"height_A": 0.02, "neighbours_A": {"Au": [2.63, 2.65, 2.69]}, "next_atom_beyond_those_A": 3.03, "Voronoi_volume_A3": 24.7, "from_the_nearest_Au_site_A": 0.9, "Bader_charge_e": -0.44}, "emptiest_Au_site_before_it_was_emptied": {"height_A": 1.92, "neighbours_A": {"Au": [2.77, 2.8, 2.84, 2.88, 2.89, 2.95, 2.97, 2.99, 3.04, 3.11, 3.15]}, "next_atom_beyond_those_A": 3.82, "Voronoi_volume_A3": 19.0}, "nearest_atom_to_that_site_now_A": 2.32, "Cl_to_that_A": 2.32, "over_the_lowest_form_eV": {"r²SCAN": 0.51}}], "lowest_form_over_the_lowest_state_of_Cl_here_eV": {"r²SCAN": 0.0, "PBEsol": 0.0, "RPBE": 0.0}, "main_hops": [{"hop": 1, "between_forms": ["one that isn't listed", "one that isn't listed"], "atoms_that_move_A": [["Au", 2.45], ["Au", 2.33], ["Cl", 1.47], ["Au", 1.46], ["Au", 1.0]], "Cl_at_the_top": {"height_A": 1.01, "neighbours_A": {"Au": [2.58, 2.72, 2.76, 2.85, 3.01, 3.07]}, "next_atom_beyond_those_A": 3.4, "Voronoi_volume_A3": 22.7, "Bader_charge_e": -0.43}, "top_over_the_lowest_form_eV": {"r²SCAN": 0.72}}, {"hop": 2, "between_forms": ["F", "one that isn't listed"], "atoms_that_move_A": [["Cl", 2.43], ["Au", 2.31], ["Au", 1.76], ["Au", 1.1]], "Cl_at_the_top": {"height_A": 1.25, "neighbours_A": {"Au": [2.62, 2.72, 2.73]}, "next_atom_beyond_those_A": 3.07, "Voronoi_volume_A3": 22.5, "Bader_charge_e": -0.44}, "top_over_the_lowest_form_eV": {"r²SCAN": 0.72}}, {"hop": 3, "between_forms": ["F", "D"], "atoms_that_move_A": [["Au", 2.45], ["Au", 2.44], ["Cl", 2.05]], "Cl_at_the_top": {"height_A": 1.08, "neighbours_A": {"Au": [2.55, 2.69, 2.77, 2.95, 2.98, 3.25]}, "next_atom_beyond_those_A": 3.37, "Voronoi_volume_A3": 21.9, "Bader_charge_e": -0.43}, "top_over_its_two_ends_eV": {"r²SCAN": [0.28, 0.62]}, "top_over_the_lowest_form_eV": {"r²SCAN": 0.75}}, {"hop": 4, "between_forms": ["E", "G"], "atoms_that_move_A": [["Au", 2.94], ["Cl", 1.6], ["Au", 1.53]], "Cl_at_the_top": {"height_A": 1.21, "neighbours_A": {"Au": [2.52, 2.88, 2.97, 3.03, 3.06, 3.1, 3.11, 3.28]}, "next_atom_beyond_those_A": 3.46, "Voronoi_volume_A3": 21.6, "Bader_charge_e": -0.44}, "top": "A saddle that converged only to 0.25 eV/Å.", "top_over_its_two_ends_eV": {"r²SCAN": [0.46, 0.26]}, "top_over_the_lowest_form_eV": {"r²SCAN": 0.77}}], "lowest_route_along_[001]": {"hops_in_a_repeat": 20, "repeat_A": {"[001]": 8.25, "[1-30]": 0.0}, "highest_hop": 3, "migration_barrier_eV": {"r²SCAN": 0.75, "PBEsol": 0.85, "RPBE": 0.61}}, "lowest_route_along_[1-30]": {"hops_in_a_repeat": 12, "repeat_A": {"[001]": 4.12, "[1-30]": 6.52}, "highest_hop": 4, "migration_barrier_eV": {"r²SCAN": 0.77, "PBEsol": 0.95, "RPBE": 0.61}}}, {"defect": "Cl as an interstitial, or on a site beside an interstitial Au atom", "searched": {"PET-MAD": {"starts": 291, "forms": 216, "paths": 890}, "r²SCAN": {"forms": 38, "paths": 23, "further_tops_looked_at": 62}}, "forms": [{"form": "A", "Cl": {"height_A": 1.19, "neighbours_A": {"Au": [2.55, 2.65, 2.74, 2.91, 3.09, 3.22]}, "next_atom_beyond_those_A": 3.48, "Voronoi_volume_A3": 22.2, "from_the_nearest_Au_site_A": 1.07, "Bader_charge_e": -0.43}, "Au_atom_farthest_off_a_site": {"height_A": 0.39, "neighbours_A": {"Au": [2.7, 2.7, 2.71, 2.73, 2.79, 2.83, 2.96, 3.02, 3.14]}, "next_atom_beyond_those_A": 3.5, "Voronoi_volume_A3": 18.5, "from_the_nearest_Au_site_A": 1.61}, "Cl_to_that_A": 3.5, "host_atoms_well_off_their_sites": 3, "over_the_lowest_form_eV": {"r²SCAN": 0.0}}, {"form": "B", "Cl": {"height_A": 1.18, "neighbours_A": {"Au": [2.54, 2.66, 2.74, 2.92, 3.09, 3.24]}, "next_atom_beyond_those_A": 3.49, "Voronoi_volume_A3": 22.2, "from_the_nearest_Au_site_A": 1.08, "Bader_charge_e": -0.43}, "Au_atom_farthest_off_a_site": {"height_A": 0.4, "neighbours_A": {"Au": [2.7, 2.7, 2.71, 2.74, 2.78, 2.83, 2.96, 3.01, 3.12]}, "next_atom_beyond_those_A": 3.5, "Voronoi_volume_A3": 18.5, "from_the_nearest_Au_site_A": 1.65}, "Cl_to_that_A": 3.51, "host_atoms_well_off_their_sites": 3, "over_the_lowest_form_eV": {"r²SCAN": 0.0}}, {"form": "C", "Cl": {"height_A": 1.19, "neighbours_A": {"Au": [2.55, 2.66, 2.73, 2.92, 3.11, 3.24]}, "next_atom_beyond_those_A": 3.49, "Voronoi_volume_A3": 22.2, "from_the_nearest_Au_site_A": 1.04, "Bader_charge_e": -0.43}, "Au_atom_farthest_off_a_site": {"height_A": 1.03, "neighbours_A": {"Cl": [2.55], "Au": [2.66, 2.67, 2.67, 2.67, 2.73, 2.92, 3.09, 3.21]}, "next_atom_beyond_those_A": 3.46, "Voronoi_volume_A3": 17.1, "from_the_nearest_Au_site_A": 1.9}, "Cl_to_that_A": 2.55, "host_atoms_well_off_their_sites": 3, "over_the_lowest_form_eV": {"r²SCAN": 0.0}}, {"form": "D", "Cl": {"height_A": 0.2, "neighbours_A": {"Au": [2.53, 2.71, 2.85, 2.9, 3.13, 3.14, 3.22]}, "next_atom_beyond_those_A": 3.46, "Voronoi_volume_A3": 22.1, "from_the_nearest_Au_site_A": 1.34, "Bader_charge_e": -0.43}, "Au_atom_farthest_off_a_site": {"height_A": 0.77, "neighbours_A": {"Au": [2.6, 2.66, 2.67, 2.71, 2.71, 2.73, 2.91, 2.94, 3.12]}, "next_atom_beyond_those_A": 3.42, "Voronoi_volume_A3": 17.2, "from_the_nearest_Au_site_A": 1.8}, "Cl_to_that_A": 3.58, "host_atoms_well_off_their_sites": 3, "over_the_lowest_form_eV": {"r²SCAN": 0.19}}, {"form": "E", "Cl": {"height_A": 0.9, "neighbours_A": {"Au": [2.44, 2.6, 2.61, 2.87, 2.91]}, "next_atom_beyond_those_A": 3.18, "Voronoi_volume_A3": 20.1, "from_the_nearest_Au_site_A": 1.15, "Bader_charge_e": -0.41}, "Au_atom_farthest_off_a_site": {"height_A": 0.46, "neighbours_A": {"Cl": [2.61], "Au": [2.69, 2.7, 2.75, 2.75, 2.75, 2.79, 2.99, 3.04]}, "next_atom_beyond_those_A": 3.42, "Voronoi_volume_A3": 17.2, "from_the_nearest_Au_site_A": 1.87}, "Cl_to_that_A": 2.61, "host_atoms_well_off_their_sites": 2, "over_the_lowest_form_eV": {"r²SCAN": 0.23}}, {"form": "F", "Cl": {"height_A": 0.59, "neighbours_A": {"Au": [2.6, 2.66, 2.71, 2.77, 2.83]}, "next_atom_beyond_those_A": 3.23, "Voronoi_volume_A3": 20.4, "from_the_nearest_Au_site_A": 0.89, "Bader_charge_e": -0.42}, "Au_atom_farthest_off_a_site": {"height_A": 0.09, "neighbours_A": {"Cl": [2.6], "Au": [2.64, 2.7, 2.74, 2.75, 2.76, 2.8, 2.82]}, "next_atom_beyond_those_A": 3.43, "Voronoi_volume_A3": 17.5, "from_the_nearest_Au_site_A": 1.92}, "Cl_to_that_A": 2.6, "host_atoms_well_off_their_sites": 2, "over_the_lowest_form_eV": {"r²SCAN": 0.33}}, {"form": "G", "Cl": {"height_A": 0.4, "neighbours_A": {"Au": [2.44, 2.5, 2.52, 2.6]}, "next_atom_beyond_those_A": 3.01, "Voronoi_volume_A3": 19.2, "from_the_nearest_Au_site_A": 1.49, "Bader_charge_e": -0.39}, "host_atoms_well_off_their_sites": 1, "over_the_lowest_form_eV": {"r²SCAN": 0.42}}], "main_hops": [{"hop": 1, "between_forms": ["one that isn't listed", "one that isn't listed"], "atoms_that_move_A": [["Au", 1.32]], "Au_at_the_top": {"height_A": 0.37, "neighbours_A": {"Cl": [2.59], "Au": [2.69, 2.7, 2.82, 2.83, 2.86, 2.86]}, "next_atom_beyond_those_A": 3.29, "Voronoi_volume_A3": 18.8, "Bader_charge_e": 0.06}}, {"hop": 2, "between_forms": ["one that isn't listed", "one that isn't listed"], "atoms_that_move_A": [["Cl", 2.2], ["Au", 1.89], ["Au", 1.07], ["Au", 0.88]], "Cl_at_the_top": {"height_A": 0.34, "neighbours_A": {"Au": [2.49, 2.5, 2.58, 2.68, 2.74]}, "next_atom_beyond_those_A": 3.19, "Voronoi_volume_A3": 18.5, "Bader_charge_e": -0.4}, "top_over_the_lowest_form_eV": {"r²SCAN": 0.53}}, {"hop": 3, "between_forms": ["one that isn't listed", "one that isn't listed"], "atoms_that_move_A": [["Cl", 2.22], ["Au", 1.92], ["Au", 1.11], ["Au", 0.95]], "Cl_at_the_top": {"height_A": 0.35, "neighbours_A": {"Au": [2.48, 2.48, 2.64, 2.66, 2.67]}, "next_atom_beyond_those_A": 3.31, "Voronoi_volume_A3": 18.5, "Bader_charge_e": -0.4}}, {"hop": 4, "between_forms": ["E", "G"], "atoms_that_move_A": [["Cl", 2.3], ["Au", 1.92]], "Cl_at_the_top": {"height_A": 0.34, "neighbours_A": {"Au": [2.47, 2.48, 2.61, 2.67, 2.68]}, "next_atom_beyond_those_A": 3.33, "Voronoi_volume_A3": 18.6, "Bader_charge_e": -0.4}, "top_over_its_two_ends_eV": {"r²SCAN": [0.31, 0.12]}}, {"hop": 5, "between_forms": ["one that isn't listed", "D"], "atoms_that_move_A": [["Au", 2.95], ["Au", 2.43], ["Cl", 1.01]], "Cl_at_the_top": {"height_A": 0.13, "neighbours_A": {"Au": [2.44, 2.64, 2.66, 2.88, 2.91, 3.15]}, "next_atom_beyond_those_A": 3.23, "Voronoi_volume_A3": 19.9, "Bader_charge_e": -0.41}}, {"hop": 6, "between_forms": ["one that isn't listed", "one that isn't listed"], "atoms_that_move_A": [["Au", 1.9], ["Au", 1.72], ["Cl", 1.46], ["Au", 1.25]], "Cl_at_the_top": {"height_A": 0.51, "neighbours_A": {"Au": [2.64, 2.69, 2.74, 2.75, 2.94, 3.15, 3.21]}, "next_atom_beyond_those_A": 3.33, "Voronoi_volume_A3": 20.3, "Bader_charge_e": -0.42}, "top_over_the_lowest_form_eV": {"r²SCAN": 0.56}}, {"hop": 7, "between_forms": ["D", "F"], "atoms_that_move_A": [["Au", 2.38], ["Cl", 1.43], ["Au", 1.37]], "Cl_at_the_top": {"height_A": 0.24, "neighbours_A": {"Au": [2.65, 2.67, 2.67, 2.79, 2.94, 3.13, 3.24]}, "next_atom_beyond_those_A": 3.34, "Voronoi_volume_A3": 20.8, "Bader_charge_e": -0.42}, "top_over_its_two_ends_eV": {"r²SCAN": [0.39, 0.24]}, "top_over_the_lowest_form_eV": {"r²SCAN": 0.57}}, {"hop": 8, "between_forms": ["one that isn't listed", "one that isn't listed"], "atoms_that_move_A": [["Cl", 1.94], ["Au", 1.51], ["Au", 0.88], ["Au", 0.82]], "Cl_at_the_top": {"neighbours_A": {"Au": [2.53, 2.62, 2.87, 2.97, 3.01, 3.18, 3.18, 3.2]}, "next_atom_beyond_those_A": 3.35, "Voronoi_volume_A3": 20.8, "Bader_charge_e": -0.43}, "top_over_the_lowest_form_eV": {"r²SCAN": 0.6}}], "lowest_route_along_[001]": {"highest_hop": 4, "migration_barrier_eV": {"r²SCAN": 0.54, "PBEsol": 0.52, "RPBE": 0.54}}, "lowest_route_along_[1-30]": {"highest_hop": 8, "migration_barrier_eV": {"r²SCAN": 0.6, "PBEsol": 0.65, "RPBE": 0.54}}}], "result": {"in the perfect crystal": {"carried_in_r²SCAN_by": "Cl in place of Au, with one Au vacancy", "activation_energy_eV": {"r²SCAN": 0.74, "PBEsol": 0.88, "RPBE": 0.68}}, "along [001]": {"carried_in_r²SCAN_by": "Cl in place of Au, with one Au vacancy", "activation_energy_eV": {"r²SCAN": 0.75, "PBEsol": 0.85, "RPBE": 0.61}}, "along [1-30]": {"carried_in_r²SCAN_by": "Cl in place of Au, with one Au vacancy", "activation_energy_eV": {"r²SCAN": 0.77, "PBEsol": 0.95, "RPBE": 0.61}}, "segregation_energy_eV_negative_if_bound": {"r²SCAN": -0.69, "PBEsol": -0.93, "RPBE": -0.58}, "easiest_top_over_the_lowest_state_in_the_perfect_crystal_eV": {"r²SCAN": 0.06, "PBEsol": -0.08, "RPBE": 0.03}, "easiest_direction_less_the_perfect_crystal_eV": {"r²SCAN": 0.01, "PBEsol": -0.03, "RPBE": -0.07}, "agreement": "In RPBE the activation energy is lower along the boundary. In r²SCAN and PBEsol the difference is within 0.05 eV of zero. They span 0.08 eV, or 114% of the largest.", "with_the_segregation_energy_counted": {"about": "That difference plus the segregation energy is the change in the activation energy of the flux of Cl, while it's dilute and in equilibrium with the perfect crystal. A strongly bound one soon fills its sites, and then gains less.", "easiest_direction_less_the_perfect_crystal_eV": {"r²SCAN": -0.68, "PBEsol": -0.96, "RPBE": -0.65}, "agreement": "The methods agree on the sign. In r²SCAN, PBEsol and RPBE that flux has a lower activation energy along the boundary. They span 0.31 eV, or 32% of the largest."}, "log10_rates": {"about": "The common logarithm of (kT/h) exp(−E/kT), per second, with that activation energy as E. The prefactor is assumed, and entropies and correlation are left out, so it may be off by a few powers of ten.", "at_100_C": {"easiest direction": {"r²SCAN": 2.8, "PBEsol": 1.4, "RPBE": 4.7, "spread": 3.3}, "perfect crystal": {"r²SCAN": 2.9, "PBEsol": 1.0, "RPBE": 3.7, "spread": 2.7}}, "at_400_C": {"easiest direction": {"r²SCAN": 7.5, "PBEsol": 6.8, "RPBE": 8.6, "spread": 1.8}, "perfect crystal": {"r²SCAN": 7.6, "PBEsol": 6.6, "RPBE": 8.1, "spread": 1.5}}}}, "structures": {"of": "Cl in place of Au, with one Au vacancy, at the boundary, relaxed in r²SCAN", "cell_A": [[4.1245, 6.5214, 0.0], [-4.1245, 6.5214, 0.0], [0.0, 0.0, 24.7819]], "boundary_at_z_A": 12.39, "symbols": "Au Au Au Au Au Au Au Au Au Au Au Au Au Au Au Au Au Au Au Au Au Au Au Au Au Au Au Au Au Au Au Au Au Au Au Au Au Au Au Au Au Au Au Au Au Au Au Au Au Au Au Au Au Au Au Au Au Au Au Au Au Au Au Au Au Au Au Au Au Au Au Au Cl", "lowest_form_A": [[1.03, 4.71, 0.21], [-3.1, 6.75, 0.44], [-1.19, 8.83, 0.66], [-0.87, 2.31, 0.67], [1.03, 7.2, 1.32], [3.19, 5.26, 1.93], [-1.13, 5.27, 1.93], [3.11, 7.11, 22.86], [-1.05, 7.11, 22.86], [1.03, 2.49, 23.34], [1.03, 8.75, 23.65], [-0.49, 11.14, 24.03], [-1.59, 4.63, 24.04], [1.03, 9.77, 2.46], [1.03, 3.17, 2.6], [-1.05, 7.76, 3.28], [3.12, 7.76, 3.28], [-3.09, 5.8, 3.88], [1.03, 5.79, 3.89], [-1.05, 3.83, 4.5], [-1.01, 10.36, 4.51], [1.04, 8.39, 5.21], [1.04, 1.86, 5.21], [-1.02, 6.41, 5.87], [3.1, 6.42, 5.85], [1.01, 4.45, 6.5], [1.07, 10.97, 6.51], [-1.02, 2.49, 7.16], [-1.02, 9.01, 7.14], [-3.07, 7.03, 7.84], [1.03, 7.03, 7.85], [3.1, 5.05, 8.41], [-1.02, 5.07, 8.54], [1.03, 3.13, 9.1], [1.05, 9.65, 9.11], [3.11, 7.58, 9.71], [-1.02, 7.63, 9.78], [-3.08, 5.68, 10.55], [1.05, 5.68, 10.54], [-1.02, 10.24, 11.04], [-1.02, 3.85, 11.24], [0.93, 1.77, 11.58], [1.18, 8.29, 11.58], [3.11, 6.37, 12.66], [1.18, 4.18, 13.04], [0.89, 10.7, 13.04], [-3.34, 8.02, 14.32], [1.28, 8.01, 14.31], [-1.03, 3.62, 14.74], [-1.04, 10.01, 14.96], [1.01, 5.44, 15.53], [-3.08, 5.44, 15.53], [3.09, 7.26, 16.28], [-1.03, 7.34, 16.2], [1.04, 9.3, 16.82], [1.02, 2.77, 16.85], [-1.02, 4.7, 17.48], [-1.04, 11.2, 17.57], [1.02, 6.67, 18.17], [-3.08, 6.65, 18.16], [-1.02, 8.61, 18.86], [-1.04, 2.1, 18.85], [1.05, 10.5, 19.43], [1.01, 4.02, 19.51], [3.03, 5.97, 20.13], [-0.98, 5.97, 20.12], [-3.1, 7.94, 20.73], [1.03, 7.9, 20.88], [-1.0, 9.83, 21.54], [-1.06, 3.3, 21.55], [-3.1, 5.35, 21.86], [1.03, 5.24, 22.21], [-1.01, 6.96, 13.04]], "top_of_the_easiest_route_A": [[1.03, 4.71, 0.21], [-3.1, 6.75, 0.44], [-1.19, 8.83, 0.66], [-0.87, 2.31, 0.67], [1.03, 7.2, 1.32], [3.19, 5.26, 1.93], [-1.13, 5.27, 1.93], [3.11, 7.11, 22.86], [-1.05, 7.11, 22.86], [1.03, 2.49, 23.34], [1.03, 8.75, 23.65], [-0.49, 11.14, 24.03], [-1.59, 4.63, 24.04], [1.03, 9.77, 2.43], [1.03, 3.18, 2.59], [-1.06, 7.76, 3.26], [3.1, 7.76, 3.27], [-3.1, 5.8, 3.88], [1.03, 5.79, 3.88], [-1.08, 3.83, 4.5], [-1.0, 10.35, 4.5], [1.01, 8.38, 5.2], [1.04, 1.86, 5.17], [-1.06, 6.4, 5.84], [3.09, 6.42, 5.84], [1.02, 4.42, 6.45], [1.01, 10.95, 6.54], [-1.04, 2.5, 7.08], [-1.03, 8.99, 7.16], [-3.09, 7.0, 7.83], [0.97, 6.96, 7.77], [3.09, 5.04, 8.45], [-1.13, 5.04, 8.48], [1.08, 3.08, 9.07], [0.92, 9.68, 9.24], [3.02, 7.65, 9.54], [-1.0, 7.6, 9.76], [0.99, 5.59, 10.39], [-1.02, 3.66, 10.95], [0.95, 1.69, 11.54], [1.33, 7.96, 11.7], [-0.89, 9.63, 11.75], [2.96, 6.34, 13.56], [0.95, 4.26, 12.88], [1.4, 10.54, 13.07], [-0.97, 6.19, 13.54], [-3.0, 8.04, 14.28], [0.94, 8.1, 14.38], [-0.89, 3.42, 14.97], [-1.02, 10.09, 14.7], [1.06, 5.44, 15.54], [-3.09, 5.43, 15.5], [3.13, 7.37, 16.24], [-1.04, 7.35, 16.27], [1.03, 9.34, 16.88], [1.09, 2.8, 16.9], [-1.0, 4.72, 17.54], [-1.01, 11.24, 17.48], [1.05, 6.67, 18.18], [-3.08, 6.63, 18.18], [-1.01, 8.61, 18.87], [-1.03, 2.08, 18.86], [1.05, 10.51, 19.45], [1.05, 4.03, 19.53], [3.04, 5.97, 20.13], [-0.96, 5.97, 20.15], [-3.09, 7.95, 20.74], [1.04, 7.91, 20.89], [-0.99, 9.82, 21.55], [-1.05, 3.31, 21.54], [-3.09, 5.36, 21.86], [1.04, 5.25, 22.21], [0.34, 12.27, 11.31]]}, "notes_on_the_results": {"doubts": ["For Cl in place of Au, with one Au vacancy, at the boundary: in this narrow cell it can travel through its periodic image, by a closed row of displaced atoms or by leaving a part of itself behind, which is no lone defect's route. Such forms, and the hops whose proposed paths do so, were set aside. ", "For Cl in place of Au, with one Au vacancy, at the boundary: at its highest point along [001] the two sides have sheared by 0.4 Å, which one defect couldn't do to a wide boundary, so that barrier may depend on the cell's width.", "For Cl in place of Au, with one Au vacancy, at the boundary: its highest hop along [001] moves 3 atoms at once, by 6.9 Å in all, in a cell only 7.7 Å wide, so its barrier may depend on that width.", "For Cl in place of Au, with one Au vacancy, at the boundary: its highest hop along [1-30] moves 3 atoms at once, by 6.1 Å in all, in a cell only 7.7 Å wide, so its barrier may depend on that width."]}, "run_times": ["search for forms and paths on the learned potential PET-MAD, 44 runs (73 to 109 atoms): 2 to 1,846 s each on 8 vCPUs (AMD EPYC, Intel Xeon).", "search for forms and paths on the learned potential PET-MAD, 3 runs (73 to 75 atoms): 674 to 3,106 s each on 16 vCPUs (AMD EPYC, Intel Xeon).", "force constants on the learned potential PET-MAD, from which DFT's optimiser starts, 47 runs (73 to 75 atoms): 25 to 181 s each on 8 vCPUs (AMD EPYC, Intel Xeon).", "r²SCAN relaxations of forms, paths and saddles in the DFT code, 63 runs (73 to 75 atoms): 8 to 220 s each on one H100.", "r²SCAN single point, with a search for lower electronic states, in the DFT code, 29 runs (73 to 75 atoms): 623 to 1,155 s each on 8 vCPUs (AMD EPYC, AMD EPYC 9755).", "PBEsol stresses of the perfect crystal, for its lattice, in the DFT code (1 atoms): 5 s on 16 vCPUs (AMD EPYC).", "PBEsol single point, with a search for lower electronic states, in the DFT code, 14 runs (73 to 75 atoms): 306 to 506 s each on 8 vCPUs (AMD EPYC, AMD EPYC 9755).", "RPBE stresses of the perfect crystal, for its lattice, in the DFT code (1 atoms): 8 s on 16 vCPUs (AMD EPYC).", "RPBE single point, with a search for lower electronic states, in the DFT code, 14 runs (73 to 75 atoms): 354 to 558 s each on 8 vCPUs (AMD EPYC, AMD EPYC 9755).", "r²SCAN relaxations of forms, paths and saddles in the DFT code, 4 runs (107 to 108 atoms): 181 to 487 s each on 8 vCPUs (AMD EPYC 9755).", "r²SCAN single point, with a search for lower electronic states, in the DFT code, 4 runs (107 to 108 atoms): 33 to 34 s each on one H100.", "PBEsol single point, with a search for lower electronic states, in the DFT code, 3 runs (107 to 108 atoms): 20 to 24 s each on one H100.", "RPBE single point, with a search for lower electronic states, in the DFT code, 3 runs (107 to 108 atoms): 13 to 18 s each on one H100.", "r²SCAN single point, with a search for lower electronic states, in the DFT code (108 atoms): 30 s on one H200.", "PBEsol single point, with a search for lower electronic states, in the DFT code (108 atoms): 136 s on 16 vCPUs (AMD EPYC).", "RPBE single point, with a search for lower electronic states, in the DFT code (108 atoms): 125 s on 16 vCPUs (AMD EPYC)."]}